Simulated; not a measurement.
{"formula": "C7H7NO5U", "space_group": "P-1", "property": "Bader charges", "method": {"name": "r²SCAN+rVV10, with Bader's analysis of the density", "program": "our DFT code", "known_error": "In our tests on over 100 crystals, our DFT code's and VASP's mean charges of an element differed by 0.01 e in the median, and by about 0.3 e at most, in perchlorates, where our DFT code's match a calculation with all the electrons."}, "notes": ["Sites are numbered by element in the order of the structure's list, and are given only where an element's atoms differ by 0.05 e or more.", "A Bader charge is not an oxidation state: in a salt it's usually smaller, and in an alloy it also counts how the atoms share the space.", "Our own script averages the atoms' charges, and gives any maximum of the density on a bond between two like atoms of a non-metal or metalloid to those atoms.", "The values leave out spin–orbit coupling.", "The remaining notes are on the crystal's structure and ground state.", "The gap in r²SCAN+rVV10 is typically 20 to 30% too narrow, by our tests.", "With spin–orbit coupling a gap in r²SCAN+rVV10 is usually too narrow, so it needn't be nearer the real one than the gap without."], "values": {"mean_charges_e": {"N": -1.35, "H": 0.16, "U": 3.09, "C": 0.4, "O": -1.12}, "charges_of_unlike_sites_e": {"H1": 0.09, "H2": 0.1, "H3": 0.61, "H4": 0.08, "H5": 0.11, "H6": 0.04, "H7": 0.07, "C1": -0.02, "C2": 0.55, "C3": 0.52, "C4": -0.01, "C5": -0.02, "C6": 1.73, "C7": 0.01, "O1": -1.26, "O2": -0.93, "O3": -1.23, "O4": -0.92, "O5": -1.27}, "mean_basin_volumes_Å3": {"N": 13.1, "H": 5.6, "U": 14.6, "C": 9.1, "O": 16.1}}, "structure": {"cell": {"a": 6.4, "b": 8.098, "c": 8.912, "alpha": 90.05, "beta": 96.66, "gamma": 110.37}, "sites": [["N", "2i", 0.0812, 0.4836, 0.2468], ["H", "2i", 0.0506, 0.289, 0.9159], ["H", "2i", 0.092, 0.0725, 0.2552], ["H", "2i", 0.208, 0.0838, 0.5256], ["H", "2i", 0.2851, 0.9898, 0.8982], ["H", "2i", 0.3117, 0.3789, 0.348], ["H", "2i", 0.3345, 0.4311, 0.9579], ["H", "2i", 0.4111, 0.7377, 0.9612], ["U", "2i", 0.3172, 0.7866, 0.3849], ["C", "2i", 0.0258, 0.1763, 0.2284], ["C", "2i", 0.1169, 0.5484, 0.8389], ["C", "2i", 0.1505, 0.3478, 0.2794], ["C", "2i", 0.1809, 0.8573, 0.8576], ["C", "2i", 0.188, 0.3937, 0.873], ["C", "2i", 0.2388, 0.3181, 0.7316], ["C", "2i", 0.2528, 0.7175, 0.8921], ["O", "2i", 0.0817, 0.2538, 0.6252], ["O", "2i", 0.3053, 0.9034, 0.216], ["O", "2i", 0.3173, 0.0252, 0.5292], ["O", "2i", 0.3217, 0.6555, 0.5449], ["O", "2i", 0.4358, 0.3212, 0.7294]], "relaxed_in": "r²SCAN+rVV10", "starting_structure": "a measured one from the Crystallography Open Database"}, "ground_state": {"method": "r²SCAN+rVV10", "program": "our DFT code", "energy_above_hull_meV_per_atom": 173, "magnetic_order": "none"}, "run_times": {"this_property": ["Our DFT code, r²SCAN+rVV10 single point with Bader charges (42 atoms, 96 k-points): 46 s on 16 vCPUs (AMD EPYC)."]}}